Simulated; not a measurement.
{"formula": "CsLi6IrO6", "space_group": "R-3m", "property": "orbital make-up of the electronic states", "method": {"name": "r²SCAN, with Löwdin's projections of the states", "program": "our DFT code", "known_error": "In our tests on 61 crystals, our DFT code and VASP agreed within 0.05 eV on a centre and 1 point on a share nine times in ten, but another choice of orbitals often changes a share by 10 to 60% of itself, and typically moves a centre by 0.1 eV, or by 0.3 for an early metal's d and 0.7 for a metal's p."}, "notes": ["Our DFT code projects the states on free atoms' orbitals, made orthogonal by Löwdin's method, and our own script averages over energy, so counts and shares are approximate.", "A shell's centre is the mean energy of the middle 80% of its filled states, over all its element's atoms, and its marks are the means around their 10% and 90% points. Its count includes its share of the bonds, so a formally empty shell has one too.", "What a shell has below the lowest energy that is counted, as in the 2s bands of N, O and F, is left out, so its count can be short.", "Energies are from the valence-band top, and states are counted down to −12 eV, or −17 for Cs 5p. A shell may have gaps between its marks, so its centre is a mean and needn't be a level. Weight in a distant band can pull a mark far out, and the centre too.", "The shares of the highest filled and the lowest empty state are means over any states that are degenerate with them. Those within 0.3 eV can differ, since a flatter band nearby can outweigh that state.", "The rest of the states lies in shells that aren't named, such as most elements' outer s, or in no orbital, as between the atoms. Most metals' empty p shells aren't projected on, so their neighbours' counts and shares take in part of that weight.", "The empty d shell of Cs isn't projected on, so the other atoms' shares take in part of that weight.", "These states are calculated without spin–orbit coupling, which would split Cs 5p and Ir 5d.", "The remaining notes are on the crystal's structure and ground state.", "The magnetic orders were compared without spin–orbit coupling, which is strong on Ir, and can change which is lowest.", "r²SCAN can choose the wrong magnetic order, or give one to a crystal that really has none."], "caution": "The crystal's structure or ground state is in some doubt; see the notes after the results.", "structure": {"cell": {"a": 8.298, "c": 7.275}, "sites": [["Cs", "3a", 0, 0, 0], ["Li", "18g", 0.3377, 0, 0.5], ["Ir", "3b", 0, 0, 0.5], ["O", "18h", 0.1172, 0.8828, 0.6513]], "relaxed_in": "r²SCAN", "starting_structure": "a calculated one, made by putting other elements into a structure from the Materials Project or the Crystallography Open Database and relaxing it with the learned potential PET-OMat"}, "values": {"filled_shells": {"Cs 5p": {"electrons_per_atom": 5.8, "centre_eV": -8.68, "lower_mark_eV": -8.9, "upper_mark_eV": -6.4}, "Ir 5d": {"electrons_per_atom": 6.4, "centre_eV": -4.34, "lower_mark_eV": -6.4, "upper_mark_eV": -0.4}, "O 2p": {"electrons_per_atom": 5.2, "centre_eV": -3.25, "lower_mark_eV": -5.8, "upper_mark_eV": -1.7}}, "shares_within_0.3_eV_of_the_valence_band_top_percent": {"Ir 5d": 53, "O 2p": 42, "the rest": 5}, "shares_within_0.3_eV_of_the_conduction_band_bottom_percent": {"Ir 5d": 57, "O 2p": 38, "the rest": 4}, "shares_of_the_highest_filled_state_percent": {"Ir 5d": 51, "O 2p": 45, "the rest": 4}, "shares_of_the_lowest_empty_state_percent": {"Ir 5d": 59, "O 2p": 36, "the rest": 5}}, "ground_state": {"method": "r²SCAN", "program": "our DFT code", "energy_above_hull_meV_per_atom": 30, "magnetic_order": "antiferromagnetic", "kind_of_order_is_decided_in_this_method": false}, "notes_on_the_results": {"notes": ["The highest energy at which Cs 5p holds most of the states is −8.34 eV, and the next band begins 1.55 eV above that.", "The remaining notes are on the crystal's structure and ground state.", "The magnetic order is undecided, since the lowest states are too close to rank with confidence.", "A distortion to a lower symmetry strains the crystal by up to 1.2% and shifts atoms by up to 0.03 Å, which is averaged out in the structure that is given.", "Without a U, the gap in r²SCAN of a compound with moments on an open d shell can be several times too narrow.", "By the formula's charges, its Ir has four 5d electrons, and in an octahedron spin–orbit coupling usually leaves such an ion with no moment (J = 0). So the real crystal may well have no moments on Ir, and no order of them. In our tests K₂OsBr₆ and Ba₂YIrO₆ kept their moments even with the coupling, though both are really non-magnetic (Warzanowski et al., doi:10.1103/PhysRevB.108.125120, 2023; and Hammerath et al., arXiv:1707.06027, 2017)."]}, "run_times": {"this_property": ["Our DFT code, r²SCAN single point with density of states (28 atoms, 108 k-points, 726-point k-mesh for the density of states, spin-polarised): 55 s on 16 vCPUs (AMD EPYC)."]}}